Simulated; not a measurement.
{"formula": "Re2SCl12", "space_group": "P2_1/m", "property": "orbital make-up of the electronic states", "method": {"name": "r²SCAN+rVV10, with Löwdin's projections of the states", "program": "our DFT code", "known_error": "In our tests on 61 crystals, our DFT code and VASP agreed within 0.05 eV on a centre and 1 point on a share nine times in ten, but another choice of orbitals often changes a share by 10 to 60% of itself, and typically moves a centre by 0.1 eV, or by 0.3 for an early metal's d and 0.7 for a metal's p."}, "notes": ["Our DFT code projects the states on free atoms' orbitals, made orthogonal by Löwdin's method, and our own script averages over energy, so counts and shares are approximate.", "A shell's centre is the mean energy of the middle 80% of its filled states, over all its element's atoms, and its marks are the means around their 10% and 90% points. Its count includes its share of the bonds, so a formally empty shell has one too.", "Energies are from the valence-band top, and states are counted down to −12 eV, or −17 for S 3p and Cl 3p. A shell may have gaps between its marks, so its centre is a mean and needn't be a level. Weight in a distant band can pull a mark far out, and the centre too.", "The shares of the highest filled and the lowest empty state are means over any states that are degenerate with them. Those within 0.3 eV can differ, since a flatter band nearby can outweigh that state.", "The rest of the states lies in shells that aren't named, such as most elements' outer s, or in no orbital, as between the atoms. Most metals' empty p shells aren't projected on, so their neighbours' counts and shares take in part of that weight.", "These states are calculated without spin–orbit coupling, which would split Re 5d.", "The remaining notes are on the crystal's structure and ground state.", "Without a U, the gap in r²SCAN+rVV10 of a compound with moments on an open d shell can be several times too narrow.", "With spin–orbit coupling a gap in r²SCAN+rVV10 is usually too narrow, so it needn't be nearer the real one than the gap without.", "The magnetic orders were compared without spin–orbit coupling, which is strong on Re, and can change which is lowest.", "r²SCAN+rVV10 can choose the wrong magnetic order, or give one to a crystal that really has none."], "structure": {"cell": {"a": 8.249, "b": 10.529, "c": 8.582, "beta": 92.67}, "sites": [["Re", "2e", 0.1343, 0.25, 0.3856], ["Re", "2e", 0.3621, 0.25, 0.6214], ["S", "2e", 0.6773, 0.25, 0.9362], ["Cl", "2e", 0.306, 0.25, 0.8854], ["Cl", "2e", 0.427, 0.25, 0.3521], ["Cl", "2e", 0.8626, 0.25, 0.4255], ["Cl", "2e", 0.9075, 0.25, 0.8718], ["Cl", "4f", 0.1104, 0.0937, 0.2007], ["Cl", "4f", 0.1638, 0.0845, 0.5841], ["Cl", "4f", 0.3262, 0.6002, 0.9172], ["Cl", "4f", 0.4438, 0.5935, 0.3319]], "relaxed_in": "r²SCAN+rVV10", "starting_structure": "a calculated one from the Materials Project"}, "values": {"filled_shells": {"Re 5d": {"electrons_per_atom": 5.0, "centre_eV": -3.37, "lower_mark_eV": -5.6, "upper_mark_eV": -0.2}, "S 3p": {"electrons_per_atom": 2.6, "centre_eV": -7.13, "lower_mark_eV": null, "upper_mark_eV": -3.9}, "Cl 3p": {"electrons_per_atom": 5.2, "centre_eV": -3.18, "lower_mark_eV": -5.8, "upper_mark_eV": -1.3}}, "shares_within_0.3_eV_of_the_valence_band_top_percent": {"Re 5d": 51, "Cl 3p": 48, "the rest": 1}, "shares_within_0.3_eV_of_the_conduction_band_bottom_percent": {"Re 5d": 44, "Cl 3p": 34, "S 3p": 14, "the rest": 8}, "shares_of_the_highest_filled_state_percent": {"Re 5d": 50, "Cl 3p": 49, "the rest": 1}, "shares_of_the_lowest_empty_state_percent": {"Cl 3p": 37, "Re 5d": 34, "S 3p": 18, "the rest": 11}}, "ground_state": {"method": "r²SCAN+rVV10", "program": "our DFT code", "energy_above_hull_meV_per_atom": 7, "magnetic_order": "antiferromagnetic"}, "notes_on_the_results": {"notes": ["Part of S 3p lies far down, among the s bands, which pull its lower mark down to −7.8 eV, so that isn't given as a value."]}, "run_times": {"this_property": ["Our DFT code, r²SCAN+rVV10 single point with density of states (30 atoms, 3×3×3 k-mesh, 294-point k-mesh for the density of states, spin-polarised): 4.8 min on 16 vCPUs (AMD EPYC)."]}}